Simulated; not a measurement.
{"formula": "VPt3", "space_group": "I4/mmm", "property": "relaxed structure and ground state", "method": {"name": "r²SCAN0", "program": "dft", "in_general": "The crystal is relaxed with density functional theory in a plane-wave PAW code, using r²SCAN0, a hybrid of r²SCAN with a quarter of exact exchange, with spin. DFT starts from a learned potential's guess (PET-MAD or PET-OMat) where that lies near the starting structure, and from the starting structure too where the guess goes far. A few collinear magnetic orders are tried wherever a moment survives, and the relaxation keeps the starting symmetry unless such an order lowers it. All this is at 0 K, for perfectly ordered crystals, without zero-point energy, spin–orbit coupling, a Hubbard U or long-range dispersion forces. Here r²SCAN relaxes each crystal first and searches its magnetic orders. r²SCAN0 then relaxes it again on a coarser k-mesh, and its energy is corrected to the usual mesh by the change that r²SCAN shows between the two. In HSE06, where we tested it, that leaves an error of about 2 meV per atom in an insulator, and up to 20 in a metal. Where both functionals give a crystal no moments and a gap of over 0.15 eV, and r²SCAN shows that the coarser mesh displaces its structure, that is corrected in the same way.", "caveats": ["In a magnetic alloy or element, r²SCAN0 has several states of the d orbitals, and one of lower symmetry may lie below this one. In our tests in HSE06 one did in four of eight such metals, by 0.04 to 0.21 eV per atom. Opposed spins can themselves lower the symmetry and reach such a state, so the difference between the two orders may be off by as much."]}, "notes": ["In a magnetic alloy or element, r²SCAN0 has several states of the d orbitals, and one of lower symmetry may lie below this one. In our tests in HSE06 one did in four of eight such metals, by 0.04 to 0.21 eV per atom. Opposed spins can themselves lower the symmetry and reach such a state, so the difference between the two orders may be off by as much.", "r²SCAN0 began from r²SCAN's result, and ran on a coarser k-mesh. Its energy is corrected to the usual mesh by the change that r²SCAN shows between the two, which in a metal leaves it uncertain by 5 to 20 meV per atom."], "values": {"volume_Å3_per_atom": 14.85, "density_g_per_cm3": 17.79, "formation_energy_eV_per_atom": -0.684, "band_gap_eV": 0.0, "magnetic_order": "ferromagnetic", "net_spin_moment_μB_per_formula_unit": 1.25, "largest_atomic_spin_moment_μB": 2.01}, "structure": {"cell": {"a": 3.888, "c": 7.859}, "sites": [["V", "2a", 0, 0, 0], ["Pt", "2b", 0, 0, 0.5], ["Pt", "4d", 0, 0.5, 0.25]], "relaxed_in": "r²SCAN0", "starting_structure": "a measured one from the Crystallography Open Database", "before_relaxation": {"space_group": "I4/mmm", "cell": {"a": 3.861, "c": 7.824}, "sites": [["V", "2a", 0, 0, 0], ["Pt", "2b", 0, 0, 0.5], ["Pt", "4d", 0, 0.5, 0.25]]}}, "measured": ["Measured at an unlisted temperature: a = 3.861 Å and c = 7.824 Å (Dwight et al., Acta Crystallographica 14, 75, 1961; COD 2311011). The relaxed volume is 1.9% larger."], "notes_on_the_results": {"notes": ["Relaxed VPt₃: space group I4/mmm, 4 atoms in the primitive cell, 14.85 Å³ per atom, 17.79 g/cm³", "Neighbours: V has 12 Pt (4 at 2.75 and 8 at 2.76 Å) [cuboctahedron]. Pt1 has 4 V at 2.75 Å and 8 Pt at 2.76 Å [cuboctahedron]. Pt2 has 8 Pt (4 at 2.75 and 4 at 2.76 Å) and 4 V at 2.76 Å [cuboctahedron]. The shortest V–V distance is 3.89 Å.", "Formation energy: −0.684 eV per atom, from bcc V (space group Im-3m, ferromagnetic in the lowest state that our search found in r²SCAN0, unlike the real metal) and fcc Pt (space group Fm-3m, ferromagnetic in the lowest state that our search found in r²SCAN0, unlike the real metal).", "Magnetism: undecided, since r²SCAN0 can't rank its best parallel and opposed orders. The results here are for the one that is ferromagnetic, with a net moment of 1.25 μB per formula unit (μ₀M = 0.244 T). The moments within atomic spheres, whose radii are about 0.4 of each atom's shortest bond and so grow with it, are V 2.01, Pt1 −0.36, Pt2 −0.34 μB. The opposed moments on Pt are too small to count in the order's name, and over 0.5 μB they would make it ferrimagnetic. r²SCAN searched the magnetic orders from five collinear starts, and its best with opposed spins was then relaxed in r²SCAN0 too. In r²SCAN0 that lies 42 meV per V above parallel spins, give or take 80 on these k-meshes, which is too little to rank them. In r²SCAN itself, the best order with opposed spins lies 21 meV per V below parallel spins.", "r²SCAN had relaxed the crystal to 14.74 Å³ per atom.", "Band gap (r²SCAN0): none, so it is a metal."]}, "run_times": {"this_calculation": ["The learned potential PET-OMat, first guess at the structure, which DFT may not use (4 atoms): 9 s on 4 vCPUs (Intel Xeon).", "r²SCAN single point, 9 runs: from 3 s (4 atoms, 147 k-points, spin-polarised) to 26 s (4 atoms, 3,456 k-points, spin-polarised) on 4 vCPUs, summing to 95 s.", "r²SCAN single point, 2 runs (8 atoms, spin-polarised): 20 s (1,728 k-points) and 27 s (800 k-points) on 16 vCPUs.", "r²SCAN relaxation (4 atoms, 600 k-points, spin-polarised, 4 steps): 6 s on 4 vCPUs (AMD EPYC).", "r²SCAN relaxation, 2 runs (spin-polarised, 4 steps): 9 s (4 atoms, 3,456 k-points) and 23 s (8 atoms, 1,728 k-points) on 16 vCPUs (AMD EPYC).", "r²SCAN relaxation, 2 runs (8 atoms, spin-polarised): 90 s (375 k-points, 5 steps) and 2.2 min (810 k-points, 4 steps) on 16 vCPUs.", "r²SCAN single point (8 atoms, 810 k-points, spin-polarised): 89 s on 16 vCPUs (Intel Xeon).", "r²SCAN0 single point, 4 runs (spin-polarised): from 3.9 min (4 atoms, 432 k-points) to 17 min (8 atoms, 216 k-points) on 16 vCPUs, summing to 41 min.", "r²SCAN0 relaxation, 2 runs (spin-polarised): 16 min (8 atoms, 216 k-points, 6 steps) and 42 min (4 atoms, 432 k-points, 5 steps) on 16 vCPUs.", "Together these used 28 vCPU-hours."]}}